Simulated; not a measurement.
{"formula": "FrPuF6", "space_group": "R-3", "property": "magnetic ordering temperature, exchange couplings and magnons", "method": {"name": "r²SCAN+U (U = 1 eV on Pu) fit to collinear orders' energies, with a classical Monte Carlo", "program": "The DFT code and UppASD 6.0.2", "known_error": "Our tests had too few crystals with such spins to give its error."}, "notes": ["These values belong to the calculated collinear order, which may well not be the real one, and another order would have others.", "The couplings are from the energies of collinear orders, with the relaxed crystal held. 14 runs were made, in cells of up to 32 atoms. The k-meshes have 18 to 50 points.", "The remaining notes are on the crystal's structure and ground state.", "Nearly all the compounds of Fr from which the hull is built are copies of like elements' compounds, so a missing competing phase is likelier than usual.", "With spin–orbit coupling a gap in r²SCAN+U is usually too narrow, so it needn't be nearer the real one than the gap without.", "r²SCAN+U can choose the wrong magnetic order, or give one to a crystal that really has none."], "caution": "The crystal's structure or ground state is in some doubt; see the notes after the results.", "structure": {"cell": {"a": 8.119, "c": 8.435}, "sites": [["Fr", "3a", 0, 0, 0], ["Pu", "3b", 0, 0, 0.5], ["F", "18f", 0.0449, 0.2228, 0.6459]], "relaxed_in": "r²SCAN+U (U = 1 eV on Pu)", "starting_structure": "a guess, made by putting other elements into another crystal's structure, with its cell estimated from like compounds, by learned potentials and a fit to DFT's volumes"}, "values": {"curie_temperature_K": null}, "ground_state": {"method": "r²SCAN+U", "program": "dft", "energy_above_hull_meV_per_atom": 0, "magnetic_order": "ferromagnetic", "kind_of_order_is_decided_in_this_method": false}, "notes_on_the_results": {"notes": ["Because of the f moments of Pu, none of the figures below is given as a value.", "They are fitted to E = −Σ J e·e over pairs of unit vectors, so a positive J favours parallel spins. There are 4 couplings, out to 8.4 Å, which take in those of longer bonds. Of the couplings, 1 is too small to tell from none, and taken as none. The fit misses the energies by 0.00 meV per spin, where those energies span 0.01 meV per spin. The spins are Pu 3.0 μB, by the orders' net moments. Spin–orbit coupling is left out, and the functional describes the f moments of Pu badly, so what follows may be far from the truth.", "No coupling reaches 0.01 meV, so its spins are as good as free, and there are no values.", "The remaining notes are on the crystal's structure and ground state.", "The ground state's moments on plutonium are the spins alone, without the orbital moments that spin–orbit coupling brings. The real moments on plutonium, and their order, may be quite different, or they may vanish.", "The magnetic order is undecided, since the lowest states are too close to rank with confidence."]}, "run_times": {"this_property": ["r²SCAN+U single point, 12 runs (spin-polarised): from 17 s (16 atoms, 36 k-points) to 2.4 min (32 atoms, 20 k-points) on 16 vCPUs, summing to 11 min.", "r²SCAN+U single point, 2 runs (16 atoms, 50 k-points, spin-polarised): 45 to 58 s each on 4 vCPUs (Intel Xeon).", "Together these used 3.1 vCPU-hours."]}}